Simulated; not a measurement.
{"formula": "MgZrN2", "space_group": "Pnma", "property": "infrared spectrum", "method": {"name": "r²SCAN, from the harmonic vibrations at Γ and the Born charges", "program": "dft", "known_error": "In our tests of r²SCAN on 200 measured infrared and Raman lines of 41 crystals, half of the frequencies were within 1.6% and nine in ten within 7%, soft ones worst, but no intensity was compared with a measurement."}, "notes": ["By symmetry, the optical modes are 8Ag + 4B1g + 8B2g + 4B3g, seen in Raman spectra alone; 7B1u + 3B2u + 7B3u, seen in infrared spectra alone; and 4Au, seen in neither.", "Only a few kinds of bond are examined in naming a mode's motion, so it may also stretch others.", "The lines are at their harmonic, transverse frequencies. Stability away from Γ wasn't calculated. Intensities are areas, averaged over directions and for a mole of the formula as it's written. A relative one has the largest as 100, and is null where symmetry forbids the line. Brackets give the direction of the field that is absorbed. Only the main shares of the kinetic energy are given.", "The remaining notes are on the crystal's structure and ground state.", "The gap in r²SCAN is typically 20 to 30% too narrow, by our tests."], "caution": "Some of these results are doubtful; see the notes after them.", "structure": {"cell": {"a": 6.426, "b": 4.468, "c": 7.4}, "sites": [["Mg", "4c", 0.0786, 0.25, 0.119], ["Zr", "4c", 0.0893, 0.25, 0.6308], ["N", "4c", 0.4172, 0.25, 0.6302], ["N", "4c", 0.4194, 0.25, 0.1154]], "relaxed_in": "r²SCAN", "starting_structure": "a calculated one from the Materials Project"}, "values": {"infrared_active_lines": 17, "strongest_line_cm-1": 231, "its_intensity_km_per_mol": 1337, "total_intensity_km_per_mol": 6105, "highest_polar_longitudinal_frequency_cm-1": 769, "lines": [{"frequency_cm-1": 102, "symmetry": "B3u (∥ a)", "relative_intensity": 0, "raman_active": false, "kinetic_energy": "Zr 63%, N 21%, Mg 16%"}, {"frequency_cm-1": 140, "symmetry": "Au", "relative_intensity": null, "raman_active": false, "kinetic_energy": "Zr 99%"}, {"frequency_cm-1": 147, "symmetry": "Ag", "relative_intensity": null, "raman_active": true, "kinetic_energy": "Zr 75%"}, {"frequency_cm-1": 158, "symmetry": "B1u (∥ c)", "relative_intensity": 0, "raman_active": false, "kinetic_energy": "Zr 56%, Mg 23%, N 21%"}, {"frequency_cm-1": 190, "symmetry": "B1g", "relative_intensity": null, "raman_active": true, "kinetic_energy": "Zr 91%"}, {"frequency_cm-1": 207, "symmetry": "B3g", "relative_intensity": null, "raman_active": true, "kinetic_energy": "Zr 100%"}, {"frequency_cm-1": 224, "symmetry": "B2g", "relative_intensity": null, "raman_active": true, "kinetic_energy": "Zr 87%"}, {"frequency_cm-1": 231, "symmetry": "B2u (∥ b)", "relative_intensity": 100, "raman_active": false, "kinetic_energy": "N 50%, Zr 35%, Mg 15%", "motion": "stretches Zr–N"}, {"frequency_cm-1": 257, "symmetry": "Ag", "relative_intensity": null, "raman_active": true, "kinetic_energy": "Mg 55%, Zr 25%, N 20%"}, {"frequency_cm-1": 275, "symmetry": "Au", "relative_intensity": null, "raman_active": false, "kinetic_energy": "Mg 93%"}, {"frequency_cm-1": 280, "symmetry": "B2g", "relative_intensity": null, "raman_active": true, "kinetic_energy": "Zr 53%, Mg 40%"}, {"frequency_cm-1": 281, "symmetry": "B3u (∥ a)", "relative_intensity": 0, "raman_active": false, "kinetic_energy": "Mg 73%, Zr 17%"}, {"frequency_cm-1": 281, "symmetry": "Ag", "relative_intensity": null, "raman_active": true, "kinetic_energy": "Zr 83%"}, {"frequency_cm-1": 303, "symmetry": "B2g", "relative_intensity": null, "raman_active": true, "kinetic_energy": "Mg 67%, Zr 28%"}, {"frequency_cm-1": 314, "symmetry": "B3u (∥ a)", "relative_intensity": 0, "raman_active": false, "kinetic_energy": "Mg 75%, Zr 24%"}, {"frequency_cm-1": 317, "symmetry": "B1u (∥ c)", "relative_intensity": 3, "raman_active": false, "kinetic_energy": "Mg 84%", "motion": "stretches Mg–N"}, {"frequency_cm-1": 326, "symmetry": "B2u (∥ b)", "relative_intensity": 75, "raman_active": false, "kinetic_energy": "Mg 68%, N 31%", "motion": "stretches Mg–N"}, {"frequency_cm-1": 328, "symmetry": "B1u (∥ c)", "relative_intensity": 0, "raman_active": false, "kinetic_energy": "Mg 65%, Zr 26%", "motion": "stretches Mg–N"}, {"frequency_cm-1": 329, "symmetry": "Ag", "relative_intensity": null, "raman_active": true, "kinetic_energy": "Mg 76%, N 22%", "motion": "stretches Mg–N"}, {"frequency_cm-1": 331, "symmetry": "B1g", "relative_intensity": null, "raman_active": true, "kinetic_energy": "Mg 78%"}, {"frequency_cm-1": 333, "symmetry": "B2g", "relative_intensity": null, "raman_active": true, "kinetic_energy": "Mg 72%, Zr 15%"}, {"frequency_cm-1": 333, "symmetry": "B3g", "relative_intensity": null, "raman_active": true, "kinetic_energy": "Mg 100%", "motion": "stretches Mg–N"}, {"frequency_cm-1": 364, "symmetry": "Ag", "relative_intensity": null, "raman_active": true, "kinetic_energy": "Mg 49%, N 47%", "motion": "stretches Mg–N"}, {"frequency_cm-1": 396, "symmetry": "Au", "relative_intensity": null, "raman_active": false, "kinetic_energy": "N 93%", "motion": "stretches Mg–N"}, {"frequency_cm-1": 398, "symmetry": "B1g", "relative_intensity": null, "raman_active": true, "kinetic_energy": "N 88%", "motion": "stretches Mg–N"}, {"frequency_cm-1": 417, "symmetry": "B2g", "relative_intensity": null, "raman_active": true, "kinetic_energy": "N 82%, Mg 16%", "motion": "stretches Mg–N"}, {"frequency_cm-1": 420, "symmetry": "B3u (∥ a)", "relative_intensity": 17, "raman_active": false, "kinetic_energy": "N 83%", "motion": "stretches Mg–N"}, {"frequency_cm-1": 425, "symmetry": "Au", "relative_intensity": null, "raman_active": false, "kinetic_energy": "N 99%", "motion": "stretches Zr–N"}, {"frequency_cm-1": 435, "symmetry": "B1u (∥ c)", "relative_intensity": 24, "raman_active": false, "kinetic_energy": "N 82%, Zr 16%", "motion": "stretches Zr–N"}, {"frequency_cm-1": 453, "symmetry": "B3g", "relative_intensity": null, "raman_active": true, "kinetic_energy": "N 100%", "motion": "stretches Mg–N"}, {"frequency_cm-1": 466, "symmetry": "B1u (∥ c)", "relative_intensity": 12, "raman_active": false, "kinetic_energy": "N 85%", "motion": "stretches Mg–N"}, {"frequency_cm-1": 487, "symmetry": "B2u (∥ b)", "relative_intensity": 28, "raman_active": false, "kinetic_energy": "N 100%", "motion": "stretches Zr–N"}, {"frequency_cm-1": 487, "symmetry": "B3u (∥ a)", "relative_intensity": 27, "raman_active": false, "kinetic_energy": "N 83%", "motion": "stretches Mg–N and Zr–N"}, {"frequency_cm-1": 517, "symmetry": "B3g", "relative_intensity": null, "raman_active": true, "kinetic_energy": "N 100%", "motion": "stretches Zr–N"}, {"frequency_cm-1": 536, "symmetry": "B1u (∥ c)", "relative_intensity": 75, "raman_active": false, "kinetic_energy": "N 84%", "motion": "stretches Mg–N and Zr–N"}, {"frequency_cm-1": 541, "symmetry": "Ag", "relative_intensity": null, "raman_active": true, "kinetic_energy": "N 96%", "motion": "stretches Zr–N"}, {"frequency_cm-1": 558, "symmetry": "B1g", "relative_intensity": null, "raman_active": true, "kinetic_energy": "N 99%", "motion": "stretches Zr–N"}, {"frequency_cm-1": 560, "symmetry": "Ag", "relative_intensity": null, "raman_active": true, "kinetic_energy": "N 93%", "motion": "stretches Zr–N"}, {"frequency_cm-1": 561, "symmetry": "B2g", "relative_intensity": null, "raman_active": true, "kinetic_energy": "N 98%", "motion": "stretches Zr–N"}, {"frequency_cm-1": 573, "symmetry": "B3u (∥ a)", "relative_intensity": 83, "raman_active": false, "kinetic_energy": "N 93%", "motion": "stretches Zr–N"}, {"frequency_cm-1": 597, "symmetry": "Ag", "relative_intensity": null, "raman_active": true, "kinetic_energy": "N 99%", "motion": "stretches Zr–N and Mg–N"}, {"frequency_cm-1": 602, "symmetry": "B2g", "relative_intensity": null, "raman_active": true, "kinetic_energy": "N 91%", "motion": "stretches Zr–N and Mg–N"}, {"frequency_cm-1": 643, "symmetry": "B3u (∥ a)", "relative_intensity": 7, "raman_active": false, "kinetic_energy": "N 89%", "motion": "stretches Zr–N"}, {"frequency_cm-1": 721, "symmetry": "B1u (∥ c)", "relative_intensity": 5, "raman_active": false, "kinetic_energy": "N 98%", "motion": "stretches Zr–N"}, {"frequency_cm-1": 735, "symmetry": "B2g", "relative_intensity": null, "raman_active": true, "kinetic_energy": "N 94%", "motion": "stretches Zr–N"}]}, "ground_state": {"method": "r²SCAN", "program": "dft", "energy_above_hull_meV_per_atom": 41, "magnetic_order": "none"}, "notes_on_the_results": {"notes": ["The second strongest line, at 573 cm⁻¹, is 83% as strong as the strongest, so a small error could make them change places.", "The Born charges, as means over directions and each element's atoms, are 1.91 for Mg, 4.56 for Zr and −3.24 for N. A line's dipole needn't follow from the mean Born charges, since their principal values run from 3.72 to 5.67 for Zr and from −4.97 to −1.73 for N.", "The remaining notes are on the crystal's structure and ground state.", "The crystal lies 41 meV per atom above another structure of this formula, one from the Materials Project in space group I4_1/amd."]}, "run_times": {"this_property": ["r²SCAN DFPT Γ-point phonons, permittivity and Born charges with their ground state (16 atoms, 72 k-points, further k-points of its own for the field's response): 57 s on 16 vCPUs (AMD EPYC)."]}}